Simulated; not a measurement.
{"formula": "Zr3Au2Zn9", "space_group": "Immm", "property": "electric field gradients and quadrupole couplings", "method": {"name": "r²SCAN", "program": "dft", "known_error": "These runs use's own PAW data, which differ from the ground state's."}, "notes": ["The gradients are for atoms at rest. Vzz is the tensor's principal value of largest size. A coupling is the size of eQVzz/h, for the isotope's tabulated quadrupole moment Q (Stone, IAEA, INDC(NDS)-0833, 2021). A site's number counts its element's sites in the structure's order.", "Spin–orbit coupling is left out, which can move the gradients at and beside Au. In our tests it moved some heavy elements' by next to nothing, and Bi's in Bi₂Se₃ by over half."], "caution": "Some of these results are doubtful; see the notes after them.", "structure": {"cell": {"a": 4.195, "b": 8.882, "c": 12.256}, "sites": [["Zr", "2a", 0, 0, 0], ["Zr", "4i", 0, 0, 0.2901], ["Au", "4h", 0, 0.1751, 0.5], ["Zn", "2d", 0.5, 0, 0.5], ["Zn", "8l", 0, 0.2788, 0.143], ["Zn", "8l", 0, 0.3667, 0.3427]], "relaxed_in": "r²SCAN", "starting_structure": "a calculated one from the Alexandria database"}, "values": {"sites": {"Zr1": {"Vzz_1e21_V_per_m2": -10.8, "asymmetry": 0.3, "isotope": "91Zr", "quadrupole_coupling_size_MHz": 45.8, "highest_NQR_line_MHz": 13.5}, "Zr2": {"Vzz_1e21_V_per_m2": -5.68, "asymmetry": 0.87, "isotope": "91Zr", "quadrupole_coupling_size_MHz": 24.2, "highest_NQR_line_MHz": 6.53}, "Au": {"Vzz_1e21_V_per_m2": -14.3, "asymmetry": 0.16, "Vzz_axis": "along c", "isotope": "197Au", "quadrupole_coupling_size_MHz": 189, "highest_NQR_line_MHz": 94.8}, "Zn1": {"Vzz_1e21_V_per_m2": -3.74, "asymmetry": 0.13, "isotope": "67Zn", "quadrupole_coupling_size_MHz": 11.0, "highest_NQR_line_MHz": 3.29}, "Zn2": {"Vzz_1e21_V_per_m2": 2.82, "asymmetry": 0.36, "isotope": "67Zn", "quadrupole_coupling_size_MHz": 8.33, "highest_NQR_line_MHz": 2.44}, "Zn3": {"Vzz_1e21_V_per_m2": 3.17, "asymmetry": 0.12, "isotope": "67Zn", "quadrupole_coupling_size_MHz": 9.35, "highest_NQR_line_MHz": 2.8}}}, "ground_state": {"method": "r²SCAN", "program": "dft", "energy_above_hull_meV_per_atom": 25, "magnetic_order": "none"}, "notes_on_the_results": {"notes": ["By Löwdin's projections in the DFT code, Au's d orbitals hold 9.69 electrons, and dxy + dx²−y² − (dxz + dyz)/2 − dz² is +0.03, with z along the axis of Vzz. These counts move charge from anions to cations, so they compare only between sites with like neighbours, and to about 0.03 electron. A positive imbalance makes Vzz more positive, but uneven p orbitals, which aren't counted, often outweigh it.", "The gradient at Au is less sure than the known error says. Those of linear gold(I) were 11 to 38% too small, and those of square-planar gold(III) up to 1.9 mm/s off, most of all where the measured one is near zero.", "At Zr1, Zr2, Zn1, Zn2 and Zn3, a coarser mesh of k-points may change the gradient by up to a quarter, or by 0.04 × 10²¹ V/m² where it is small.", "Where the asymmetry is near 1, Vzz's sign and axis say little."]}, "run_times": {"this_property": ["r²SCAN single point with electric field gradients (14 atoms, 864 k-points): 87 s on 4 vCPUs (Intel Xeon).", "r²SCAN single point with electric field gradients on a coarser k-mesh as a check (14 atoms, 400 k-points): 81 s on 4 vCPUs (Intel Xeon).", "r²SCAN single point (14 atoms, 400 k-points): 20 s on 16 vCPUs (AMD EPYC).", "Together these used 17 vCPU-minutes."]}}